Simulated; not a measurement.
{"property": "core-level binding energies and their shifts (XPS)", "surface": "bare hexagonal La₂O₃(0001)", "species": "SiMe3Cl (chlorotrimethylsilane), adsorbed whole. Its Cl is bonded to 1 La of the surface.", "structure_from": "r²SCAN+rVV10 in our DFT code relaxed it, after a search with a learned potential. It's the lowest structure found in which the adsorbate stays whole, but the search also met a lower product of a reaction. In that functional it lies at -0.58 eV from the clean slab and the free adsorbate.", "series": ["Core levels after adsorption of trimethylsilyl compounds, Me3SiX, on bare hexagonal La₂O₃(0001), changing the group X", "Core levels after adsorption of the methylchlorosilanes on bare hexagonal La₂O₃(0001), changing the number of Cl", "Core levels after adsorption of SiMe3Cl on bare oxides, changing the oxide", "Core levels after adsorption of SiMe3Cl on hexagonal La₂O₃(0001), changing how the surface is ended"], "slab": "The slab was cut from the bulk crystal, with 2 layers of five planes, of which the lowest is held. Its back is bare and relaxed. Here its cell has 54 O, 36 La, Si, 3 C, 9 H and Cl in all, on 1.20 nm², which makes 0.83 of the added species per nm².", "definition": "A binding energy is the energy that takes one electron out of that atom's core shell, with the other electrons relaxed and the nuclei held, as in the main line of an X-ray photoelectron spectrum (XPS). It counts from the clean face's vacuum level, with the substrate's own lines held where they are on the clean face, as spectra are aligned in practice. A measured spectrum counts from the sample's Fermi level, and so lies several eV lower, so it's the distances between the lines here, the substrate's included, that compare with one. A shift is this line less the other, so that a positive one is a higher binding energy. Its initial-state part is the change in the depth of the shell's Kohn–Sham level without a hole, and its final-state part is the rest, which is negative where the hole is better screened. Satellites, multiplets and vibrations are left out.", "method": "Plane-wave PAW DFT in VASP 6.6.1, in r²SCAN, HSE06 and PBEsol, all on that one structure, with a cutoff of 450 eV, real-space projectors, Gaussian smearing of 0.05 eV, the Γ point, and the Coulomb kernel cut off across the vacuum. The PAW files are O, La, Si_GW, C, H and Cl_GW. Each energy is the difference of two self-consistent total energies, with and without the hole (ΔSCF). The hole is spherical and has no spin, and the rest of the core is frozen. The runs have no spin. The electron leaves the slab. Our own classical correction turns the thin slab, with a hole in every cell, into a thick solid with one hole. It treats the hole as a charge in a layered dielectric (after Komsa and Pasquarello, Phys. Rev. Lett. 110, 095505, 2013), whose permittivity is the slab's own answer to a field in r²SCAN. With a hole the bands' fillings are held, with few or no empty bands, so VASP's warnings of too few bands and of their order are expected. The energy is minimised until a step gains under 3 meV, or for at most 16 steps (twice, if those still gain over 30), in PBEsol from the ground state's orbitals, and then in each other functional from the last one's. That aims at the state which grows out of the ground state, though where the hole pulls an empty level down, electrons can drift into it. Charges are Bader's, from critic2, and count the hole's own. They're only a rough guide to a shift, since a hole makes its atom's basin swell, and the border between two atoms of one element moves easily. So a species' gain of Bader electrons overstates what the hole draws from the slab, most of all where its atom is bonded to the surface. A bond here is a distance within about 0.4 Å of the sum of two covalent radii.", "scale": "The calculation gives only differences, so each functional is made to match one measured line of each element, which no shift depends on: Si 2p3/2 at 107.1 eV in SiH4 gas (our estimate from the 107.3 eV that Ozaki et al., 2016 give for Si 2p, which we take for the doublet's centre); Cl 2p3/2 at 207.39 eV in HCl gas (as given by Beach, 1985); C 1s at 290.84 eV in CH4 gas (as given by Wang and Chong, 2025); O 1s at 539.9 eV in H2O gas (as given by Ozaki et al., 2016).", "known_errors": "Our lab check was on OH, water and small molecules on oxides, half of them on TiO₂. r²SCAN missed 14 measured shifts between two lines of one element in one sample by 0.30 eV on average, or 11% of their mean size (HSE06 by 0.31 eV and PBEsol by 0.29 eV), and by 1.1 at most, and had the right sign in 14 of the 14 of 0.2 eV or more. It missed 4 distances between lines of unlike elements by 0.34 eV on average, or 0.16% (HSE06 by 0.26 eV and PBEsol by 0.53 eV), and by 0.5 at most. That met our own marks. It had no case like this one, with such a species on this sort of substrate, so these values' errors may be larger. On the molecules by which we chose the PAW files, r²SCAN's shifts differed on average from those of all-electron PySCF, whose whole core relaxes, by 0.18 eV for Si (7%; 6 molecules; 0.11 eV in the final-state part alone), 0.09 eV for Cl (3%; 7 molecules; 0.03 eV in the final-state part alone), 0.05 eV for C (1%; 10 molecules; 0.03 eV in the final-state part alone) and 0.03 eV for O (2%; 8 molecules; 0.05 eV in the final-state part alone). In tests on a few insulators and semiconductors, a line moved by 0.03 eV on average and 0.16 at most with the holes twice as far apart, at the same coverage (21 holes, in PBEsol); by 0.03 eV on average and 0.10 at most with a thicker slab (9 holes, in PBEsol); by 0.01 eV on average and 0.08 at most with a finer k-mesh (15 holes, in PBEsol); by 0.03 eV on average and 0.13 at most with a cutoff of 600 eV and exact projectors (9 holes, in r²SCAN). Between our thin slabs of one compound, the distance of the substrate's own lines from each other varies by up to about 0.4 eV (0.7 in SrTiO₃). No shift of a surface species from a free molecule was checked against measurements, and such a one also has the error of the face's vacuum level. The lines are for this coverage, and include the field of the species in the other cells. In three PBEsol tests outside metals, a quarter of the coverage moved a line by 0.14 to 0.37 eV, or 14 to 27% of the species' change to the vacuum level. A line also depends on its structure: bonds 0.02 Å shorter moved one molecule's Hf 4f by 0.22 eV.", "not_calculated": "La's line, which charge transfer splits in two.", "substrate": {"about": "Its own lines are of a hole on one atom near the clean slab's middle, which is only 5 Å under its outermost atoms, moved by their initial-state shifts to the mean of that element's atoms there.", "doubt": "The energy of the hole in O was slow to settle, so such a line, and the shifts from it, are less sure.", "binding_energy_eV": {"O 1s": {"r²SCAN": 533.14, "HSE06": 533.09, "PBEsol": 533.43}}, "electronic_permittivity_in_the_slab's_middle_in_r²SCAN": 4.4, "change_of_the_vacuum_level_from_the_clean_face's_in_r²SCAN_eV": -0.38}, "lines": [{"line": "Si 2p3/2", "atom": "Si1", "which_is": "Si in SiMe3Cl, bonded to 3 C and Cl", "atoms_like_it_with_itself": 1, "bond_lengths_ang": {"C": [1.86, 1.87, 1.87], "Cl": [2.11]}, "height_over_the_clean_face's_outermost_heavy_atom_ang": 3.3, "doubt": "Its energy was slow to settle, as La₂O₃'s is without a hole too, and so is a little less sure.", "binding_energy_eV": {"r²SCAN": 106.43, "HSE06": 106.5, "PBEsol": 106.33}, "shifts": [{"from": "free SiMe3Cl's Si bonded to 3 C and Cl", "eV": {"r²SCAN": -0.49, "HSE06": -0.45, "PBEsol": -0.57}, "initial-state_part_in_r²SCAN_eV": 0.54, "final-state_part_in_r²SCAN_eV": -1.03}], "in_r²SCAN": {"bader_charge_without_and_with_the_hole_e": [2.8, 1.83], "species'_gain_of_bader_electrons_with_the_hole": 0.11, "correction_for_the_hole's_images_already_included_eV": 3.45}}, {"line": "Cl 2p3/2", "atom": "Cl2", "which_is": "Cl in SiMe3Cl, bonded to Si, and to La of the surface", "atoms_like_it_with_itself": 1, "bond_lengths_ang": {"Si": [2.11], "surface La": [3.22]}, "height_over_the_clean_face's_outermost_heavy_atom_ang": 2.7, "doubt": "Its energy was slow to settle, as La₂O₃'s is without a hole too, and so is a little less sure.", "binding_energy_eV": {"r²SCAN": 204.78, "HSE06": 204.79, "PBEsol": 204.71}, "shifts": [{"from": "free SiMe3Cl's Cl bonded to Si", "eV": {"r²SCAN": -0.54, "HSE06": -0.51, "PBEsol": -0.61}, "initial-state_part_in_r²SCAN_eV": 0.6, "final-state_part_in_r²SCAN_eV": -1.14}], "in_r²SCAN": {"bader_charge_without_and_with_the_hole_e": [-0.78, -0.01], "species'_gain_of_bader_electrons_with_the_hole": 0.1, "correction_for_the_hole's_images_already_included_eV": 3.38}}, {"line": "C 1s", "atom": "C3", "which_is": "C in SiMe3Cl, bonded to 3 H and Si", "atoms_like_it_with_itself": 3, "bond_lengths_ang": {"H": [1.09, 1.09, 1.1], "Si": [1.87]}, "height_over_the_clean_face's_outermost_heavy_atom_ang": 2.7, "doubt": "Its energy was slow to settle, as La₂O₃'s is without a hole too, and so is a little less sure.", "binding_energy_eV": {"r²SCAN": 289.35, "HSE06": 289.41, "PBEsol": 289.31}, "shifts": [{"from": "free SiMe3Cl's C bonded to 3 H and Si", "eV": {"r²SCAN": -0.8, "HSE06": -0.76, "PBEsol": -0.88}, "initial-state_part_in_r²SCAN_eV": 0.4, "final-state_part_in_r²SCAN_eV": -1.2}], "in_r²SCAN": {"bader_charge_without_and_with_the_hole_e": [-0.72, -1.42], "species'_gain_of_bader_electrons_with_the_hole": 0.1, "range_of_the_like_atoms'_initial-state_shifts_from_this_one_eV": [-0.11, 0.0], "correction_for_the_hole's_images_already_included_eV": 3.36}}], "agreement_of_the_functionals": {"shifts_whose_sign_they_agree_on": 3, "shifts_whose_sign_they_disagree_on": 0, "their_mean_span": "0.12 eV, or 19% of the shifts' mean size"}, "structure": {"about": "In Å, with z along the outward normal. The atoms with lines are numbered, and the rest of the species and the slab's nearest atoms follow.", "cell_ang": [[11.786, 0.0, 0.0], [-5.893, 10.207, 0.0], [0.0, 0.0, 26.0]], "atoms": ["Si1 0.00 0.00 0.00", "Cl2 1.74 -1.01 -0.62", "C3 0.08 1.78 -0.58", "C -1.50 -0.95 -0.58", "H -2.19 -0.32 -1.14", "H -1.23 -1.82 -1.18", "H -2.06 -1.34 0.28", "H 0.13 2.45 0.28", "H 0.96 1.97 -1.18", "H -0.82 2.05 -1.14", "C 0.10 -0.06 1.86", "H 1.00 0.45 2.22", "H -0.77 0.45 2.29", "H 0.11 -1.08 2.23", "O 1.99 3.38 -3.26", "O -1.94 -3.42 -3.26", "O -3.91 -0.01 -3.25", "O -1.95 3.38 -3.25", "La -1.96 -1.16 -3.90", "La 0.02 2.27 -3.90", "O -0.01 0.00 -3.32", "La 1.98 -1.15 -3.83"]}, "run_times": ["the ground state of a slab in VASP, in PBEsol and then r²SCAN and then HSE06, with its answer to a field (104 atoms): 4,511 s on 16 vCPUs (Intel Xeon).", "a core hole of a slab in VASP, in PBEsol and then r²SCAN and then HSE06, 3 runs (104 atoms): 2,109 to 2,739 s each on 16 vCPUs (AMD EPYC, Intel Xeon)."]}